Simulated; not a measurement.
{"series": "Dopants on 1% of the Se sites of 2H-MoSe₂ (3.2×10²⁰ cm⁻³)", "what_changes": "the dopant", "about": "These values are gathered from the members' own records, and the series may have further members that aren't given here. A pair of members is compared in the methods that have both. The methods disagree on it if two put it in opposite orders, each by more than any stated margin, and it's otherwise too close to tell if one is within that margin. Signs are counted likewise. A percentage is null where the mean size is within the margin. Agreement between methods doesn't show that they're right.", "quantities": [{"quantity": "free electrons for each dopant, with holes negative", "methods_and_checks": ["Plane-wave PAW calculations in VASP 6.6.1 (our patched build) of ordered supercells with the undoped lattice, on r²SCAN's structures (with rVV10 in a layered host), with no spin–orbit coupling. Our own script unfolds their bands onto the host's."], "members": [{"member": "N", "note": "In r²SCAN, TASK and LAK it has a moment. In r²SCAN, TASK and LAK its carriers are neither clearly free nor clearly bound. In r²SCAN, TASK and LAK a band edge isn't well defined."}, {"member": "O", "TASK": 0.0, "LAK": 0.0}, {"member": "F", "note": "It lowers its site's symmetry to the point group m. Another site or form lies close, and the other methods might prefer it. In r²SCAN, TASK and LAK it has a moment. In r²SCAN, TASK and LAK other states lie between the host's edges, so the cell's own gap is narrower.", "TASK": 0.0, "LAK": 0.0}, {"member": "P", "note": "In r²SCAN, TASK and LAK it mixes so much with the band that its mass is rough.", "TASK": -1.0, "LAK": -1.0}, {"member": "S", "TASK": 0.0, "LAK": 0.0}, {"member": "Cl", "note": "Another site or form lies close, and the other methods might prefer it. In TASK and LAK it has a moment. In TASK and LAK its carriers are neither clearly free nor clearly bound. In TASK a band edge isn't well defined."}, {"member": "As", "TASK": -1.0, "LAK": -1.0}, {"member": "Br", "note": "In TASK and LAK it has a moment. In TASK and LAK its carriers are neither clearly free nor clearly bound. In TASK and LAK a band edge isn't well defined. In r²SCAN it mixes so much with the band that its mass is rough."}, {"member": "Sb", "TASK": -1.0, "LAK": -1.0}, {"member": "Te", "TASK": 0.0, "LAK": 0.0}, {"member": "I", "note": "In TASK and LAK it has a moment. In TASK and LAK its carriers are neither clearly free nor clearly bound. In TASK and LAK a band edge isn't well defined."}]}, {"quantity": "the gap between the cell's own filled and empty bands, at the undoped lattice, in eV", "methods_and_checks": ["Plane-wave PAW calculations in VASP 6.6.1 (our patched build) of ordered supercells with the undoped lattice, on r²SCAN's structures (with rVV10 in a layered host), with no spin–orbit coupling. Our own script unfolds their bands onto the host's. It's over the k-points that were run, and counts the dopant's own bands. It's negative where they overlap, and isn't given where the carriers are clearly free or a band is partly filled."], "members": [{"member": "N", "note": "In r²SCAN, TASK and LAK it has a moment. In r²SCAN, TASK and LAK its carriers are neither clearly free nor clearly bound. In r²SCAN, TASK and LAK a band edge isn't well defined.", "r²SCAN": 0.044, "TASK": 0.045, "LAK": 0.084}, {"member": "O", "r²SCAN": 0.993, "TASK": 1.179, "LAK": 1.057}, {"member": "F", "note": "It lowers its site's symmetry to the point group m. Another site or form lies close, and the other methods might prefer it. In r²SCAN, TASK and LAK it has a moment. In r²SCAN, TASK and LAK other states lie between the host's edges, so the cell's own gap is narrower.", "r²SCAN": 0.661, "TASK": 0.77, "LAK": 0.796}, {"member": "P", "note": "In r²SCAN, TASK and LAK it mixes so much with the band that its mass is rough."}, {"member": "S", "r²SCAN": 0.998, "TASK": 1.224, "LAK": 1.063}, {"member": "Cl", "note": "Another site or form lies close, and the other methods might prefer it. In TASK and LAK it has a moment. In TASK and LAK its carriers are neither clearly free nor clearly bound. In TASK a band edge isn't well defined."}, {"member": "Br", "note": "In TASK and LAK it has a moment. In TASK and LAK its carriers are neither clearly free nor clearly bound. In TASK and LAK a band edge isn't well defined. In r²SCAN it mixes so much with the band that its mass is rough."}, {"member": "Te", "r²SCAN": 0.99, "TASK": 1.213, "LAK": 1.056}, {"member": "I", "note": "In TASK and LAK it has a moment. In TASK and LAK its carriers are neither clearly free nor clearly bound. In TASK and LAK a band edge isn't well defined."}], "agreement": {"margin": 0.01, "all methods": {"on_each_member's_sign": {"agree": 5, "disagree": 0}, "on_each_pair's_order": {"agree": 7, "disagree": 0, "too_close_to_tell": 3}}, "TASK against r²SCAN": {"on_each_member's_sign": {"agree": 5, "disagree": 0}, "on_each_pair's_order": {"agree": 7, "disagree": 0, "too_close_to_tell": 3}, "mean_difference": 0.149, "mean_absolute_difference_as_percent_of_the_mean_size": 20.2, "mean_absolute_difference_in_changes_between_members_as_percent_of_their_mean_size": 25.2}, "LAK against r²SCAN": {"on_each_member's_sign": {"agree": 5, "disagree": 0}, "on_each_pair's_order": {"agree": 7, "disagree": 0, "too_close_to_tell": 3}, "mean_difference": 0.074, "mean_absolute_difference_as_percent_of_the_mean_size": 10.0, "mean_absolute_difference_in_changes_between_members_as_percent_of_their_mean_size": 8.6}}}, {"quantity": "the change in the gap between the host's band edges, at the undoped lattice, in eV", "methods_and_checks": ["Plane-wave PAW calculations in VASP 6.6.1 (our patched build) of ordered supercells with the undoped lattice, on r²SCAN's structures (with rVV10 in a layered host), with no spin–orbit coupling. Our own script unfolds their bands onto the host's. None of these functionals has the carriers' dynamical screening, which narrows a real doped crystal's gap, and only the hybrid has part of their exchange. The gap's narrowing by carriers missed our check: for Si in β-Ga₂O₃ and Zn in GaAs, HSE06 gave only about 12% of that inferred from measurements, and the meta-GGAs about 5%. For 11 isovalent dopants in tetrahedral hosts and In₂O₃, HSE06's change of gap, with the lattice free, always had the measured sign, and a median error of 0.02 eV, or 18% (15 to 34% in the meta-GGAs). It missed our check on the differences between one host's dopants. The array's shape matters. For 147 dopants in two shapes of cell, scaled to one concentration, r²SCAN's change of gap differed by a median of 0.012 eV (28% of it), and for one in ten by over 0.04 eV, or more than its own size. The edges are the host's own, at Γ and at 0.54 of the way from Γ to K, and each is the mean of any states that the dopant splits, at one k-point of the cell. Its own states, a split-off one or another valley may lie further into the gap."], "members": [{"member": "N", "note": "In r²SCAN, TASK and LAK it has a moment. In r²SCAN, TASK and LAK its carriers are neither clearly free nor clearly bound. In r²SCAN, TASK and LAK a band edge isn't well defined."}, {"member": "O", "r²SCAN": -0.004, "TASK": -0.007, "LAK": -0.005}, {"member": "F", "note": "It lowers its site's symmetry to the point group m. Another site or form lies close, and the other methods might prefer it. In r²SCAN, TASK and LAK it has a moment. In r²SCAN, TASK and LAK other states lie between the host's edges, so the cell's own gap is narrower.", "r²SCAN": 0.003, "TASK": -0.001, "LAK": 0.002}, {"member": "P", "note": "In r²SCAN, TASK and LAK it mixes so much with the band that its mass is rough.", "r²SCAN": -0.047, "TASK": -0.055, "LAK": -0.049}, {"member": "S", "r²SCAN": 0.001, "TASK": 0.001, "LAK": 0.0}, {"member": "Cl", "note": "Another site or form lies close, and the other methods might prefer it. In TASK and LAK it has a moment. In TASK and LAK its carriers are neither clearly free nor clearly bound. In TASK a band edge isn't well defined.", "r²SCAN": -0.024, "LAK": -0.016}, {"member": "As", "r²SCAN": -0.028, "TASK": -0.033, "LAK": -0.03}, {"member": "Br", "note": "In TASK and LAK it has a moment. In TASK and LAK its carriers are neither clearly free nor clearly bound. In TASK and LAK a band edge isn't well defined. In r²SCAN it mixes so much with the band that its mass is rough.", "r²SCAN": -0.034}, {"member": "Sb", "r²SCAN": -0.026, "TASK": -0.032, "LAK": -0.032}, {"member": "Te", "r²SCAN": -0.007, "TASK": -0.009, "LAK": -0.007}, {"member": "I", "note": "In TASK and LAK it has a moment. In TASK and LAK its carriers are neither clearly free nor clearly bound. In TASK and LAK a band edge isn't well defined.", "r²SCAN": -0.045}], "agreement": {"margin": 0.01, "all methods": {"on_each_member's_sign": {"agree": 4, "disagree": 0, "too_close_to_tell": 4}, "on_each_pair's_order": {"agree": 18, "disagree": 0, "too_close_to_tell": 10}}, "LAK against r²SCAN": {"on_each_member's_sign": {"agree": 4, "disagree": 0, "too_close_to_tell": 4}, "on_each_pair's_order": {"agree": 18, "disagree": 0, "too_close_to_tell": 10}, "mean_difference": -0.000625, "mean_absolute_difference_as_percent_of_the_mean_size": 15.0, "mean_absolute_difference_in_changes_between_members_as_percent_of_their_mean_size": 19.2}, "TASK against r²SCAN": {"on_each_member's_sign": {"agree": 3, "disagree": 0, "too_close_to_tell": 4}, "on_each_pair's_order": {"agree": 14, "disagree": 0, "too_close_to_tell": 7}, "mean_difference": -0.004, "mean_absolute_difference_as_percent_of_the_mean_size": 24.1, "mean_absolute_difference_in_changes_between_members_as_percent_of_their_mean_size": 14.8}}}, {"quantity": "the change in the gap once the lattice is free, in eV", "methods_and_checks": ["Plane-wave PAW calculations in VASP 6.6.1 (our patched build) of ordered supercells with the undoped lattice, on r²SCAN's structures (with rVV10 in a layered host), with no spin–orbit coupling. Our own script unfolds their bands onto the host's. None of these functionals has the carriers' dynamical screening, which narrows a real doped crystal's gap, and only the hybrid has part of their exchange. The gap's narrowing by carriers missed our check: for Si in β-Ga₂O₃ and Zn in GaAs, HSE06 gave only about 12% of that inferred from measurements, and the meta-GGAs about 5%. For 11 isovalent dopants in tetrahedral hosts and In₂O₃, HSE06's change of gap, with the lattice free, always had the measured sign, and a median error of 0.02 eV, or 18% (15 to 34% in the meta-GGAs). It missed our check on the differences between one host's dopants. The array's shape matters. For 147 dopants in two shapes of cell, scaled to one concentration, r²SCAN's change of gap differed by a median of 0.012 eV (28% of it), and for one in ten by over 0.04 eV, or more than its own size. The edges are the host's own, at Γ and at 0.54 of the way from Γ to K, and each is the mean of any states that the dopant splits, at one k-point of the cell. Its own states, a split-off one or another valley may lie further into the gap. To that is added the undoped host's change of gap, in r²SCAN+rVV10, under the strain that would free the doped cell."], "members": [{"member": "N", "note": "In r²SCAN, TASK and LAK it has a moment. In r²SCAN, TASK and LAK its carriers are neither clearly free nor clearly bound. In r²SCAN, TASK and LAK a band edge isn't well defined."}, {"member": "O", "r²SCAN": 0.004, "TASK": 0.001, "LAK": 0.003}, {"member": "F", "note": "It lowers its site's symmetry to the point group m. Another site or form lies close, and the other methods might prefer it. In r²SCAN, TASK and LAK it has a moment. In r²SCAN, TASK and LAK other states lie between the host's edges, so the cell's own gap is narrower.", "r²SCAN": 0.004, "TASK": 0.001, "LAK": 0.003}, {"member": "P", "note": "In r²SCAN, TASK and LAK it mixes so much with the band that its mass is rough.", "r²SCAN": -0.069, "TASK": -0.077, "LAK": -0.07}, {"member": "S", "r²SCAN": 0.0, "TASK": 0.0, "LAK": 0.0}, {"member": "As", "r²SCAN": -0.051, "TASK": -0.056, "LAK": -0.053}, {"member": "Sb", "r²SCAN": -0.042, "TASK": -0.048, "LAK": -0.048}, {"member": "Te", "r²SCAN": 0.0, "TASK": -0.002, "LAK": 0.0}], "agreement": {"margin": 0.01, "all methods": {"on_each_member's_sign": {"agree": 3, "disagree": 0, "too_close_to_tell": 4}, "on_each_pair's_order": {"agree": 14, "disagree": 0, "too_close_to_tell": 7}}, "TASK against r²SCAN": {"on_each_member's_sign": {"agree": 3, "disagree": 0, "too_close_to_tell": 4}, "on_each_pair's_order": {"agree": 14, "disagree": 0, "too_close_to_tell": 7}, "mean_difference": -0.00386, "mean_absolute_difference_as_percent_of_the_mean_size": 15.9, "mean_absolute_difference_in_changes_between_members_as_percent_of_their_mean_size": 9.2}, "LAK against r²SCAN": {"on_each_member's_sign": {"agree": 3, "disagree": 0, "too_close_to_tell": 4}, "on_each_pair's_order": {"agree": 14, "disagree": 0, "too_close_to_tell": 7}, "mean_difference": -0.00157, "mean_absolute_difference_as_percent_of_the_mean_size": 6.5, "mean_absolute_difference_in_changes_between_members_as_percent_of_their_mean_size": 5.9}}}, {"quantity": "the lattice's mean linear strain over the dopants' density, in Å³", "methods_and_checks": ["r²SCAN+rVV10 in VASP 6.6.1 (our patched build): the stress of an ordered supercell, relaxed at the undoped lattice, over the host's stiffness. Against measured lattices, for 17 dopants in Si, Ge, diamond, GaAs, GaSb and two oxides, the median error in the strain over the dopants' density was 0.25 Å³, or 9%, with every sign right, which passed our check. In those oxides, Nb's in SrTiO₃ was 1% too large, and Sn's in In₂O₃ 37% too small. It has no layered host."], "members": [{"member": "N", "note": "In r²SCAN, TASK and LAK it has a moment. In r²SCAN, TASK and LAK its carriers are neither clearly free nor clearly bound. In r²SCAN, TASK and LAK a band edge isn't well defined.", "r²SCAN+rVV10": -2.9}, {"member": "O", "r²SCAN+rVV10": -2.81}, {"member": "F", "note": "It lowers its site's symmetry to the point group m. Another site or form lies close, and the other methods might prefer it. In r²SCAN, TASK and LAK it has a moment. In r²SCAN, TASK and LAK other states lie between the host's edges, so the cell's own gap is narrower.", "r²SCAN+rVV10": -1.68}, {"member": "P", "note": "In r²SCAN, TASK and LAK it mixes so much with the band that its mass is rough.", "r²SCAN+rVV10": -3.16}, {"member": "S", "r²SCAN+rVV10": -1.16}, {"member": "As", "r²SCAN+rVV10": -2.6}, {"member": "Sb", "r²SCAN+rVV10": 0.13}, {"member": "Te", "r²SCAN+rVV10": 3.0}]}, {"quantity": "the strain across c over the dopants' density, in Å³", "methods_and_checks": ["r²SCAN+rVV10 in VASP 6.6.1 (our patched build): the stress of an ordered supercell, relaxed at the undoped lattice, over the host's stiffness. Against measured lattices, for 17 dopants in Si, Ge, diamond, GaAs, GaSb and two oxides, the median error in the strain over the dopants' density was 0.25 Å³, or 9%, with every sign right, which passed our check. In those oxides, Nb's in SrTiO₃ was 1% too large, and Sn's in In₂O₃ 37% too small. It has no layered host."], "members": [{"member": "N", "note": "In r²SCAN, TASK and LAK it has a moment. In r²SCAN, TASK and LAK its carriers are neither clearly free nor clearly bound. In r²SCAN, TASK and LAK a band edge isn't well defined.", "r²SCAN+rVV10": -3.24}, {"member": "O", "r²SCAN+rVV10": -5.74}, {"member": "F", "note": "It lowers its site's symmetry to the point group m. Another site or form lies close, and the other methods might prefer it. In r²SCAN, TASK and LAK it has a moment. In r²SCAN, TASK and LAK other states lie between the host's edges, so the cell's own gap is narrower.", "r²SCAN+rVV10": -2.5}, {"member": "P", "note": "In r²SCAN, TASK and LAK it mixes so much with the band that its mass is rough.", "r²SCAN+rVV10": 1.65}, {"member": "S", "r²SCAN+rVV10": -1.34}, {"member": "As", "r²SCAN+rVV10": 2.75}, {"member": "Sb", "r²SCAN+rVV10": 4.41}, {"member": "Te", "r²SCAN+rVV10": 1.98}]}, {"quantity": "the strain along c over the dopants' density, in Å³", "methods_and_checks": ["r²SCAN+rVV10 in VASP 6.6.1 (our patched build): the stress of an ordered supercell, relaxed at the undoped lattice, over the host's stiffness. Against measured lattices, for 17 dopants in Si, Ge, diamond, GaAs, GaSb and two oxides, the median error in the strain over the dopants' density was 0.25 Å³, or 9%, with every sign right, which passed our check. In those oxides, Nb's in SrTiO₃ was 1% too large, and Sn's in In₂O₃ 37% too small. It has no layered host."], "members": [{"member": "N", "note": "In r²SCAN, TASK and LAK it has a moment. In r²SCAN, TASK and LAK its carriers are neither clearly free nor clearly bound. In r²SCAN, TASK and LAK a band edge isn't well defined.", "r²SCAN+rVV10": -2.21}, {"member": "O", "r²SCAN+rVV10": 3.04}, {"member": "F", "note": "It lowers its site's symmetry to the point group m. Another site or form lies close, and the other methods might prefer it. In r²SCAN, TASK and LAK it has a moment. In r²SCAN, TASK and LAK other states lie between the host's edges, so the cell's own gap is narrower.", "r²SCAN+rVV10": -0.03}, {"member": "P", "note": "In r²SCAN, TASK and LAK it mixes so much with the band that its mass is rough.", "r²SCAN+rVV10": -12.77}, {"member": "S", "r²SCAN+rVV10": -0.81}, {"member": "As", "r²SCAN+rVV10": -13.29}, {"member": "Sb", "r²SCAN+rVV10": -8.41}, {"member": "Te", "r²SCAN+rVV10": 5.04}]}, {"quantity": "the scattering potential for electrons, in eV Å³", "methods_and_checks": ["Plane-wave PAW calculations in VASP 6.6.1 (our patched build) of ordered supercells with the undoped lattice, on r²SCAN's structures (with rVV10 in a layered host), with no spin–orbit coupling. Our own script unfolds their bands onto the host's. The array folds host states near the conduction edge onto each other, and the dopant's self-consistent potential mixes them. The scattering potential is the root-mean-square matrix element between those that first become nearly level, about 0.00 eV from the edge and 0.76 Å⁻¹ apart, times the cell's volume. Where a second band is nearly level at the same wavevector, the mean includes the element with it too, which may be zero by symmetry. In the Born approximation the rate of scattering between them goes as its square. It isn't a mobility, and says nothing of scattering between other states. It's left out where the dopant mixes them strongly with further levels. It hasn't been checked against measurements."], "members": [{"member": "O", "r²SCAN": 20.0, "TASK": 19.0, "LAK": 18.0}, {"member": "F", "note": "It lowers its site's symmetry to the point group m. Another site or form lies close, and the other methods might prefer it. In r²SCAN, TASK and LAK it has a moment. In r²SCAN, TASK and LAK other states lie between the host's edges, so the cell's own gap is narrower.", "r²SCAN": 23.0, "LAK": 25.0}, {"member": "S", "r²SCAN": 2.0, "TASK": 3.0, "LAK": 2.0}, {"member": "Te", "r²SCAN": 7.0, "TASK": 6.0, "LAK": 7.0}], "agreement": {"margin": 10.0, "all methods": {"on_each_member's_sign": {"agree": 2, "disagree": 0, "too_close_to_tell": 2}, "on_each_pair's_order": {"agree": 4, "disagree": 0, "too_close_to_tell": 2}}, "LAK against r²SCAN": {"on_each_member's_sign": {"agree": 2, "disagree": 0, "too_close_to_tell": 2}, "on_each_pair's_order": {"agree": 4, "disagree": 0, "too_close_to_tell": 2}, "mean_difference": 0.0, "mean_absolute_difference_as_percent_of_the_mean_size": 7.7, "mean_absolute_difference_in_changes_between_members_as_percent_of_their_mean_size": 15.8}, "TASK against r²SCAN": {"on_each_member's_sign": {"agree": 1, "disagree": 0, "too_close_to_tell": 2}, "on_each_pair's_order": {"agree": 2, "disagree": 0, "too_close_to_tell": 1}, "mean_difference": -0.333, "mean_absolute_difference_as_percent_of_the_mean_size": null, "mean_absolute_difference_in_changes_between_members_as_percent_of_their_mean_size": 11.1}}}, {"quantity": "the Fermi level's depth into the valence band, in eV", "methods_and_checks": ["Plane-wave PAW calculations in VASP 6.6.1 (our patched build) of ordered supercells with the undoped lattice, on r²SCAN's structures (with rVV10 in a layered host), with no spin–orbit coupling. Our own script unfolds their bands onto the host's. The rise of the absorption edge, or of the Fermi level over the valence edge, missed our check: for 10 donors in oxides and GaN, HSE06's was always above the measured one, by a median of 0.24 eV, or 82%, and the meta-GGAs' by 0.23 to 0.29 eV. It had the right order in 39 of the 41 pairs of one lab's samples that differ by over 0.05 eV. Between two shapes of cell, for 120 donors and acceptors in r²SCAN, the dopant's effect on the Fermi level differed by a median of 0.006 eV (2% of its depth), and for one in ten by over 0.04 eV (9%). Its effect on the mass differed by under 4% of the mass for nine in ten. "], "members": [{"member": "P", "note": "In r²SCAN, TASK and LAK it mixes so much with the band that its mass is rough.", "r²SCAN": 0.136, "TASK": 0.141, "LAK": 0.139}, {"member": "As", "r²SCAN": 0.157, "TASK": 0.166, "LAK": 0.16}, {"member": "Sb", "r²SCAN": 0.159, "TASK": 0.169, "LAK": 0.16}], "agreement": {"margin": 0.03, "all methods": {"on_each_member's_sign": {"agree": 3, "disagree": 0}, "on_each_pair's_order": {"agree": 0, "disagree": 0, "too_close_to_tell": 3}}, "TASK against r²SCAN": {"on_each_member's_sign": {"agree": 3, "disagree": 0}, "on_each_pair's_order": {"agree": 0, "disagree": 0, "too_close_to_tell": 3}, "mean_difference": 0.008, "mean_absolute_difference_as_percent_of_the_mean_size": 5.3, "mean_absolute_difference_in_changes_between_members_as_percent_of_their_mean_size": null}, "LAK against r²SCAN": {"on_each_member's_sign": {"agree": 3, "disagree": 0}, "on_each_pair's_order": {"agree": 0, "disagree": 0, "too_close_to_tell": 3}, "mean_difference": 0.00233, "mean_absolute_difference_as_percent_of_the_mean_size": 1.5, "mean_absolute_difference_in_changes_between_members_as_percent_of_their_mean_size": null}}}, {"quantity": "the holes' optical mass, in free electron masses", "methods_and_checks": ["Plane-wave PAW calculations in VASP 6.6.1 (our patched build) of ordered supercells with the undoped lattice, on r²SCAN's structures (with rVV10 in a layered host), with no spin–orbit coupling. Our own script unfolds their bands onto the host's. The masses missed our check against measured plasma energies: for 10 pairs of host and dopant, HSE06's median error was 32%, and the meta-GGAs' 19 to 34%. In HSE06, Mo in In₂O₃ got no mass, and counts as a miss. P in Ge was within 1%, Sn in In₂O₃ about 10% too light, C in GaAs 45% too heavy, and Nb in SrTiO₃ 65% too light. Two labs' masses for Al in ZnO themselves differ by a factor of 1.8. Between two shapes of cell, for 120 donors and acceptors in r²SCAN, the dopant's effect on the Fermi level differed by a median of 0.006 eV (2% of its depth), and for one in ten by over 0.04 eV (9%). Its effect on the mass differed by under 4% of the mass for nine in ten."], "members": [{"member": "P", "note": "In r²SCAN, TASK and LAK it mixes so much with the band that its mass is rough.", "r²SCAN": 1.06, "TASK": 1.0, "LAK": 1.03}, {"member": "As", "r²SCAN": 1.0, "TASK": 0.941, "LAK": 0.982}, {"member": "Sb", "r²SCAN": 1.04, "TASK": 0.981, "LAK": 1.03}], "agreement": {"margin": 0.08, "all methods": {"on_each_member's_sign": {"agree": 3, "disagree": 0}, "on_each_pair's_order": {"agree": 0, "disagree": 0, "too_close_to_tell": 3}}, "TASK against r²SCAN": {"on_each_member's_sign": {"agree": 3, "disagree": 0}, "on_each_pair's_order": {"agree": 0, "disagree": 0, "too_close_to_tell": 3}, "mean_difference": -0.0593, "mean_absolute_difference_as_percent_of_the_mean_size": 5.7, "mean_absolute_difference_in_changes_between_members_as_percent_of_their_mean_size": null}, "LAK against r²SCAN": {"on_each_member's_sign": {"agree": 3, "disagree": 0}, "on_each_pair's_order": {"agree": 0, "disagree": 0, "too_close_to_tell": 3}, "mean_difference": -0.0193, "mean_absolute_difference_as_percent_of_the_mean_size": 1.9, "mean_absolute_difference_in_changes_between_members_as_percent_of_their_mean_size": null}}}, {"quantity": "the holes' optical mass over that of the undoped host's rigid bands with as many, less one, in %", "methods_and_checks": ["Plane-wave PAW calculations in VASP 6.6.1 (our patched build) of ordered supercells with the undoped lattice, on r²SCAN's structures (with rVV10 in a layered host), with no spin–orbit coupling. Our own script unfolds their bands onto the host's. Between two shapes of cell, for 120 donors and acceptors in r²SCAN, the dopant's effect on the Fermi level differed by a median of 0.006 eV (2% of its depth), and for one in ten by over 0.04 eV (9%). Its effect on the mass differed by under 4% of the mass for nine in ten."], "members": [{"member": "P", "note": "In r²SCAN, TASK and LAK it mixes so much with the band that its mass is rough.", "r²SCAN": 12.0, "TASK": 12.0, "LAK": 10.0}, {"member": "As", "r²SCAN": 6.0, "TASK": 5.0, "LAK": 5.0}, {"member": "Sb", "r²SCAN": 10.0, "TASK": 9.0, "LAK": 10.0}], "agreement": {"margin": 8.0, "all methods": {"on_each_member's_sign": {"agree": 2, "disagree": 0, "too_close_to_tell": 1}, "on_each_pair's_order": {"agree": 0, "disagree": 0, "too_close_to_tell": 3}}, "TASK against r²SCAN": {"on_each_member's_sign": {"agree": 2, "disagree": 0, "too_close_to_tell": 1}, "on_each_pair's_order": {"agree": 0, "disagree": 0, "too_close_to_tell": 3}, "mean_difference": -0.667, "mean_absolute_difference_as_percent_of_the_mean_size": 7.1, "mean_absolute_difference_in_changes_between_members_as_percent_of_their_mean_size": null}, "LAK against r²SCAN": {"on_each_member's_sign": {"agree": 2, "disagree": 0, "too_close_to_tell": 1}, "on_each_pair's_order": {"agree": 0, "disagree": 0, "too_close_to_tell": 3}, "mean_difference": -1.0, "mean_absolute_difference_as_percent_of_the_mean_size": 10.7, "mean_absolute_difference_in_changes_between_members_as_percent_of_their_mean_size": null}}}, {"quantity": "the electrons' optical mass, in free electron masses", "methods_and_checks": ["Plane-wave PAW calculations in VASP 6.6.1 (our patched build) of ordered supercells with the undoped lattice, on r²SCAN's structures (with rVV10 in a layered host), with no spin–orbit coupling. Our own script unfolds their bands onto the host's. The masses missed our check against measured plasma energies: for 10 pairs of host and dopant, HSE06's median error was 32%, and the meta-GGAs' 19 to 34%. In HSE06, Mo in In₂O₃ got no mass, and counts as a miss. P in Ge was within 1%, Sn in In₂O₃ about 10% too light, C in GaAs 45% too heavy, and Nb in SrTiO₃ 65% too light. Two labs' masses for Al in ZnO themselves differ by a factor of 1.8. Between two shapes of cell, for 120 donors and acceptors in r²SCAN, the dopant's effect on the Fermi level differed by a median of 0.006 eV (2% of its depth), and for one in ten by over 0.04 eV (9%). Its effect on the mass differed by under 4% of the mass for nine in ten."], "members": [{"member": "Cl", "note": "Another site or form lies close, and the other methods might prefer it. In TASK and LAK it has a moment. In TASK and LAK its carriers are neither clearly free nor clearly bound. In TASK a band edge isn't well defined."}, {"member": "Br", "note": "In TASK and LAK it has a moment. In TASK and LAK its carriers are neither clearly free nor clearly bound. In TASK and LAK a band edge isn't well defined. In r²SCAN it mixes so much with the band that its mass is rough."}]}, {"quantity": "the electrons' optical mass over that of the undoped host's rigid bands with as many, less one, in %", "methods_and_checks": ["Plane-wave PAW calculations in VASP 6.6.1 (our patched build) of ordered supercells with the undoped lattice, on r²SCAN's structures (with rVV10 in a layered host), with no spin–orbit coupling. Our own script unfolds their bands onto the host's. Between two shapes of cell, for 120 donors and acceptors in r²SCAN, the dopant's effect on the Fermi level differed by a median of 0.006 eV (2% of its depth), and for one in ten by over 0.04 eV (9%). Its effect on the mass differed by under 4% of the mass for nine in ten."], "members": [{"member": "Cl", "note": "Another site or form lies close, and the other methods might prefer it. In TASK and LAK it has a moment. In TASK and LAK its carriers are neither clearly free nor clearly bound. In TASK a band edge isn't well defined."}, {"member": "Br", "note": "In TASK and LAK it has a moment. In TASK and LAK its carriers are neither clearly free nor clearly bound. In TASK and LAK a band edge isn't well defined. In r²SCAN it mixes so much with the band that its mass is rough."}]}, {"quantity": "the scattering potential for holes, in eV Å³", "methods_and_checks": ["Plane-wave PAW calculations in VASP 6.6.1 (our patched build) of ordered supercells with the undoped lattice, on r²SCAN's structures (with rVV10 in a layered host), with no spin–orbit coupling. Our own script unfolds their bands onto the host's. The array folds host states near the valence edge onto each other, and the dopant's self-consistent potential mixes them. The scattering potential is the root-mean-square matrix element between those that first become nearly level, about 0.25 eV from the edge and 0.44 Å⁻¹ apart, times the cell's volume. Where a second band is nearly level at the same wavevector, the mean includes the element with it too, which may be zero by symmetry. In the Born approximation the rate of scattering between them goes as its square. It isn't a mobility, and says nothing of scattering between other states. It's left out where the dopant mixes them strongly with further levels. It hasn't been checked against measurements."], "members": [{"member": "As", "r²SCAN": 130.0, "TASK": 140.0, "LAK": 130.0}, {"member": "Sb", "LAK": 99.0}]}]}